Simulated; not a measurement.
{"fragment": "MoOI4", "formula": "MoOI4", "face": "Mo(110)", "about": "Part of a network of reactions for the thermal atomic layer deposition of Mo on itself. The slab was cut from the crystal at rev-vdW-DF2's lattice (a = 3.149 Å), and is 6.7 Å thick, with its lowest 50% of atoms held. In rev-vdW-DF2's tests of this slab with Cl, CO and an adatom, a finer k-mesh than the energies' moved an energy of adsorption by up to 0.03 eV (1.5%), a wider cell (where the site was the same) by 0.02 eV (0.8%), and more held layers by 0.02 eV (0.9%), where the percentages are of those energies' mean size. ", "method": "Plane-wave PAW DFT. rev-vdW-DF2 made the structures and vibrations, from starts that learned potentials proposed, and r²SCAN+rVV10, optB88-vdW and RPBE are single points on those structures. optB88-vdW is close kin to rev-vdW-DF2, so their agreement shows little, and RPBE has no dispersion, so it binds large fragments too weakly. A star marks what is adsorbed. Each fragment is alone in its cell on a clean face, where a film that grows is crowded and rough. Energies are electronic, with no zero-point energy unless they say so. The slab is Mo64, with its lowest 32 atoms held, in a cell of 1.12 nm² by 25 Å, with a dipole correction. Its k-mesh is 2×2 shifted for structures and 3×3 for energies, which are extrapolated from a Gaussian smearing of 0.2 eV. Each energy had a search for lower electronic states. rev-vdW-DF2's also tested for a magnet, and the other methods have spin only where it found one. Free molecules and solids were relaxed in rev-vdW-DF2 too, in cells and meshes of their own, and each method has one cutoff for them and the slab. Atoms count as bonded within 1.22 times the sum of their covalent radii plus 0.1 Å, and hollows of different stacking aren't told apart. Wavenumbers are with the slab held still, so by the reduced mass the stretch of a bond to one of its atoms is too low, by up to about half where that atom is much the lighter.", "search": "The learned potential PET-MAD relaxed 112 starts, which were made by docking it at random sites. Another learned potential relaxed 144 more starts. DFT relaxed 4 of the proposed structures.", "known_errors": ["Against 9 binding energies of H, O and small molecules on Ru, Rh and Ir, derived from measurements, the mean absolute error was 0.33 eV (29% of the mean size) in rev-vdW-DF2, 0.49 (43%) in r²SCAN+rVV10, 0.33 (29%) in optB88-vdW and 0.29 (25%) in RPBE. In rev-vdW-DF2, all of them were too strong. RPBE's error is mostly that of NH₃ and two alkanes, which it binds too weakly or not at all. In rev-vdW-DF2, 7 differences between them of over 0.2 eV (0.61 on average) were 25% off, and 100% had the right sign. So rev-vdW-DF2 missed our pass mark (0.2 eV and 25%, with differences under 50% off and 85% right in sign). Trends between faces are barely tested. No measured case had a halogen, a precursor or a large ligand, or was on Mo or a compound.", "In all 26 whole reactions that were checked against tabulated enthalpies (of metal halides, carbonyls and RuO₄), all four methods put the way from the gaseous precursor to the film too far uphill, by a mean 1.6 to 1.9 eV a molecule (47% to 57% of the mean size). Their spread doesn't show this error, and how it's shared among the steps is unknown.", "A random 75 early fragments were searched again, about three times as hard and from another seed. In rev-vdW-DF2 that found a state over 0.1 eV lower (3% of a mean formation energy) in 6 of them, by at most 0.8 eV. The larger ones among them had had about 50 to 65 starts on PET-MAD, where later ones have 112."], "first_starts_that_became_something_else_on_PET-MAD": {"MoOI2* + 2 I*": 39, "MoOI* + 3 I*": 35, "MoOI3* + I*": 21, "MoI2* + 2 I* + O*": 13, "others": 4}, "outcome": "No minimum was found in which it stays whole. In rev-vdW-DF2 the lowest of its starts relaxed to MoOI* + 3 I*.", "run_times": ["a search for a fragment's poses with the learned potential PET-MAD (70 atoms): 308 s on 16 vCPUs (AMD EPYC).", "relaxations with a learned potential, and not DFT (70 atoms): 17 s on one shared H100.", "rev-vdW-DF2 relaxation of a slab, 5 runs (64 to 70 atoms): 29 to 360 s each on 16 vCPUs (AMD EPYC).", "rev-vdW-DF2 single point on a slab, with a search for lower electronic states, 2 runs (64 atoms): 20 to 281 s each on 16 vCPUs (AMD EPYC).", "r²SCAN+rVV10 single point on a slab, with a search for lower electronic states (64 atoms): 166 s on 16 vCPUs (AMD EPYC).", "optB88-vdW single point on a slab, with a search for lower electronic states (64 atoms): 41 s on 16 vCPUs (AMD EPYC).", "RPBE single point on a slab, with a search for lower electronic states (64 atoms): 45 s on 16 vCPUs (AMD EPYC)."]}